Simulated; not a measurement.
{"title": "A matched pair for the selective deposition of HfO₂: HfCp(OMe)₃, with AcOH as the inhibitor, on Cu(111) and on SiO₂", "precursor": "HfCp(OMe)₃ [(cyclopentadienyl)trimethoxohafnium]", "inhibitor": "AcOH [acetic acid]", "co-reactant": "H₂O [water]", "series": ["Selective deposition: each precursor, after AcOH [acetic acid], on two surfaces. The first is bare Cu(111), and the second is amorphous SiO₂ with 4.1 OH per nm²", "Selective deposition: HfCp(OMe)₃ [(cyclopentadienyl)trimethoxohafnium], after each inhibitor, on two surfaces. The first is bare Cu(111), and the second is amorphous SiO₂ with 4.1 OH per nm²"], "method": "Plane-wave PAW DFT, on periodic slabs. Learned potentials quenched any glass and proposed the poses and paths, and r²SCAN+rVV10 refined the lowest, so it gives the structures, bond lengths and charges. The other functionals' energies are single points on those structures, with hybrids only where the slab has a gap. A lower pose or path may exist, and only a few sorts of first reaction were searched. On a layer those were up to three sorts at what is left of the surface, and one attack on the inhibitor.", "known_errors": "Such calculations failed our test of whether they predict a measured selectivity. A kinetic rule, which we fixed beforehand, turned their energies into a call of growth on one surface, on the other, or with no selectivity. It was right for 22 of 50 published cases (44%), where always saying “no selectivity” is right for 25. Of the 25 selective cases it got 6 and had 3 backwards, and it called 9 of the other 25 selective. Where all the functionals agreed it was right for 19 of 38. On 24 further cases it got 11, as does that same guess. This tests the slabs, the energies and that rule together, and says nothing of any one energy's accuracy. The simpler comparisons of rates that are given here weren't tested themselves, and neither they nor the methods' agreement should be read as a forecast of whether or where a film grows. Each surface is one small, ideal patch, which is taken to stay as it is. A rate is that of the most reactive site that was found, however scarce, so a face with few such sites can seem as reactive as one with many. Steps, grain boundaries, dirt, later reactions, the precursor's decomposition in the gas and the growth of nuclei are left out, so a ratio of first steps' rates isn't a film's selectivity. This method's transition states missed our check against measurements: r²SCAN+rVV10 put 18 of 19, mostly of small molecules on silicon and metals, lower against the gas than experiments do, and was off by 0.38 eV on average (76% of their mean size, or 3.7 decades in a rate at 250 °C), and rev-vdW-DF2 by 0.30 eV (59%). A second check judged r²SCAN+rVV10's mean errors by pass marks that we fixed beforehand. Its measurements are mostly of small molecules, and its desorptions mostly of weakly bound ones, near 200 K. The 55 free-energy barriers to desorption from metals were 22% off, mostly too high, which passes, but is no better than guessing one value for all (rev-vdW-DF2 was 30% off, mostly too low, and misses). Without Au and Ag r²SCAN+rVV10's error is 32%, which would miss. The 31 on bare oxides and graphite were 18% off, which passes (rev-vdW-DF2 was 29% off, and misses). The 20 prefactors of desorption were 1.5 decades off, mostly too high, which only just passes, but is no better than guessing one value for all. The 16 free-energy barriers to a first reaction on metals were 26% off, mostly too low, which misses (rev-vdW-DF2 was 26% off, mostly too low, and misses). The 14 free-energy barriers to a layer's decomposition on metals were 51% off, mostly too high, which misses, and is no better than guessing one value for all (rev-vdW-DF2 was 50% off, and misses). The worst was four times too high, in a perfect layer that left its fragments no free site, and 3 more layers gave no value. The 10 chances that a precursor reacts at a collision were 4.2 decades off, too high in 8, which misses, and is no better than guessing one value for all (rev-vdW-DF2 was 4.0 decades off, too high in 8, and misses). About half of those references are our estimates from the dose that saturates a face, whereas the calculation is for its best site. The 12 chances that H₂ or CH₄ reacts at a collision with a metal were 1.6 decades off, too high in 12, which passes (rev-vdW-DF2 was 1.0 decades off, too high in 10, and passes). The 43 full layers' densities were 27% off, which misses. On metals the outcome was right for 42 of 43 molecules that react on heating, and 18 of 27 that leave whole, which misses. Another 5 of its slowest cases hadn't ended. No rate was checked for a precursor of Mo, Ru or Hf, on a native oxide, or for any precursor on a layer. The SiO₂ slab isn't in its lowest form. The values here count from the slab as it was prepared, unless they say otherwise.", "definitions": "Energies are electronic ones, in eV, with no zero-point term. A binding energy, a top and a reaction energy count from the surface and the molecule apart, and are negative where they lie lower. A reaction's top is its highest saddle, or what stands in for one, and its products may lie higher still. Its barrier is that top above the whole molecule's bound state, as it's given. No barrier was searched between that state and the gas or a path's start, so the desorption barrier is taken as the binding's size. A reaction's values are those of the site where its path was followed, and its product may lie lower at another. A table of the fastest reaction's rates takes each method's own fastest at each temperature. But on a layer each reaction's way in from the gas was followed too, and gives the top where it's the harder step. A layer's loss counts from the intact layer, with any co-reactant apart. It's that of one of the better-held molecules, so a weaker one may go sooner, and the last ones later. A method that has no value for it is given r²SCAN+rVV10's in the fates. Those and the uptakes are a freshly dosed layer's, before any co-reactant. A star marks what is bound to the surface, and ·H a molecule or ligand that has taken up a hydrogen.", "rates": {"about": "Rates are by transition-state theory, from each named method's energies on r²SCAN+rVV10's structures, with a value for each temperature. The spread is the range of the methods' logarithms. rev-vdW-DF2 and optB88-vdW are close kin, so their agreement shows little. Gases are ideal, with their translation, rigid rotation, symmetry number and spin. Calculated vibrations are r²SCAN+rVV10's harmonic ones, of the whole molecule and of the surface's light atoms that it engages. A small imaginary one counts as real, and any under 50 cm⁻¹ is raised to that. Estimated vibrations come from a rule of ours, which turns a gas's rigid motions into soft vibrations and is fitted to calculated ones, so their prefactors are only typical ones. On 919 calculated states, most of them outside that fit, it misses the free energy's thermal part by 12% on average (about 13-fold in a rate at 280 °C), and by far more with bulky ligands, so it's shifted to match a like calculated state where there is one. For a bulky precursor that is bonded or reacting on an insulator's layer, that shift instead comes from fits of ours to how tightly its structure is held, made on about 4,000 calculated states. With each face left out in turn, they miss those states' thermal part by 5% on average (about threefold in a rate at 250 °C). They're less sure in the most crowded states, and at a top that is no saddle. On a conductor's layer the same fits are used, and are less sure, since they were made on insulators. They're corrected there by half of their mean miss on the clean face, for that precursor or else for others. Every site is taken to cover 0.2 nm², to match the calculated one, to ignore its neighbours and to trap each molecule that strikes it while it's empty. Desorption follows from that by detailed balance. “At once” marks a constant over kT/h, about 10¹³ s⁻¹, where this theory fails and no spread is given. A reaction's rate is how fast an unreacted site is converted for good, if that were its only reaction. A product can fall back until its by-product leaves, or until a further step uses it up, which is assumed to take a second. Only the time that a site spends unreacted is counted, so a rate can exceed that step's. A layer's group that leaves as a molecule counts as lost only once it's in the gas. An H atom that splits off an arriving molecule on a metal is assumed not to return. The rate includes the wait for a molecule, so it can't exceed the collisions, and methods that all reach that limit may still differ on the barrier. Tunnelling, other conformers and a weakly bound molecule's free gliding are left out, so the spread isn't the whole error. These are single steps on an ideal face, and not rates of growth.", "celsius": [150, 250, 350], "pressures_Pa": {"precursor": 10, "inhibitor": 100, "co-reactant": 100}}, "surfaces": {"Cu(111)": {"is": "bare Cu(111)", "work_function_eV": {"r²SCAN+rVV10": 4.93}}, "SiO₂": {"is": "amorphous SiO₂ with 4.1 OH per nm²", "note": "This is one patch of 1.5 nm² of one glass, whose sites differ from each other and from other patches'. It has strained small rings, and hollows about 5 Å deep.", "slab's_band_edges_from_the_vacuum_eV": {"r²SCAN+rVV10": {"highest_filled": -8.15, "lowest_empty": -1.93}, "HSE06-D3(BJ)": {"highest_filled": -9.09, "lowest_empty": -1.75}}}}, "precursor_on_the_clean_surfaces": {"Cu(111)": {"cell": "0.88 nm², 64 atoms before the gas, 4×4 k-points and 540 eV", "whole_molecule": {"held_by": "2 bonds between its Hf and the face's Cu and 2 bonds between its O and the face's Cu", "shortest_distances_Å": {"its Hf to the face's Cu": 2.89, "its O to the face's Cu": 2.01}, "its_most_stretched_bond": "Hf–O, by 8%", "bader_charge_of_the_bound_molecule_e": -0.11, "binding_energy_eV": {"r²SCAN+rVV10": -1.34, "rev-vdW-DF2": -0.82, "optB88-vdW": -1.05, "spread": "0.52 eV (39%)"}, "vibrations": "calculated", "desorption": {"log10_prefactor_per_second_at_250_C": 20.2, "log10_rate_constant_per_second": {"r²SCAN+rVV10": [5.1, 8.0, 10.0], "rev-vdW-DF2": [11.3, 13.0, "at once"], "optB88-vdW": [8.6, 10.8, 12.3], "spread": [6.2, 5.0, null]}}}, "fastest_reaction_by_r²SCAN+rVV10_at_250_C": {"equation": "HfCp(OMe)₃ → Hf(OMe)₃* + C₅H₅*", "doubts": ["Some of these results are doubtful; see the notes after them."], "sort": "scission of its Hf–C₅H₅ bond", "lengths_at_its_top_Å": {"Hf–C, parting": 3.68}, "bader_charge_of_the_gas's_atoms_at_its_end_e": 0.06, "barrier_eV": {"r²SCAN+rVV10": 0.76, "rev-vdW-DF2": 0.79, "optB88-vdW": 0.84, "spread": "0.08 eV (11%)"}, "top_eV": {"r²SCAN+rVV10": -0.57, "rev-vdW-DF2": -0.03, "optB88-vdW": -0.21, "spread": "0.54 eV (95%)"}, "reaction_energy_eV": {"r²SCAN+rVV10": -1.65, "rev-vdW-DF2": -1.14, "optB88-vdW": -1.29, "spread": "0.51 eV (31%)"}, "vibrations": "calculated", "log10_prefactor_per_second_at_250_C": 12.6, "notes_on_the_results": {"doubts": ["On its path the molecule comes near its periodic image, so the values include that contact."]}}, "log10_rate_of_the_fastest_reaction_per_site_per_second": {"r²SCAN+rVV10": [3.0, 1.6, -0.4], "rev-vdW-DF2": [-3.5, -3.6, -4.5], "optB88-vdW": [-1.3, -1.9, -3.3], "spread": [6.5, 5.2, 4.1]}, "other_reactions": [{"equation": "HfCp(OMe)₃ → Hf(C₅H₅)(OMe)₂* + OMe*", "doubts": ["Some of these results are doubtful; see the notes after them."], "r²SCAN+rVV10": {"reaction_energy_eV": -1.08}, "notes_on_the_results": {"doubts": ["At 250 °C its product mostly falls back.", "On its path the molecule comes near its periodic image, so the values include that contact.", "Its reaction energy is that of a lower form of the product, to which no way was calculated."]}}, {"equation": "HfCp(OMe)₃ → C₈H₁₃HfO₃* + H*, by C–H scission", "doubts": ["Some of these results are doubtful; see the notes after them."], "r²SCAN+rVV10": {"top_eV": -0.17, "reaction_energy_eV": -1.22}, "notes_on_the_results": {"doubts": ["On its path the molecule comes near its periodic image, so the values include that contact.", "Its reaction energy is that of a lower form of the product, to which no way was calculated."]}}]}, "SiO₂": {"cell": "1.45 nm², 101 atoms before the gas, 1×1 k-points and 540 eV", "whole_molecule": {"held_by": "2 hydrogen bonds between its O and the face's H", "shortest_distances_Å": {"its O to the face's H": 1.59}, "its_most_stretched_bond": "Hf–O, by 3%", "bader_charge_of_the_bound_molecule_e": 0.09, "binding_energy_eV": {"r²SCAN+rVV10": -1.45, "rev-vdW-DF2": -1.36, "optB88-vdW": -1.67, "HSE06-D3(BJ)": -1.58, "ωB97M-V": -1.44, "spread": "0.31 eV (21%)"}, "vibrations": "calculated", "desorption": {"log10_prefactor_per_second_at_250_C": 22.1, "log10_rate_constant_per_second": {"r²SCAN+rVV10": [6.0, 9.1, 11.1], "rev-vdW-DF2": [7.1, 10.0, 11.9], "optB88-vdW": [3.4, 7.0, 9.4], "HSE06-D3(BJ)": [4.4, 7.8, 10.1], "ωB97M-V": [6.1, 9.2, 11.2], "spread": [3.7, 3.0, 2.5]}}}, "fastest_reaction_by_r²SCAN+rVV10_at_250_C": {"equation": "O–H* + HfCp(OMe)₃ → O–Hf(C₅H₅)(OMe)₂* + MeOH", "sort": "exchange of its OMe with the face's O–H", "lengths_at_its_top_Å": {"O–H, parting": 1.1, "H–O, forming": 1.33, "Hf–O, forming": 2.29}, "barrier_eV": {"r²SCAN+rVV10": 0.31, "rev-vdW-DF2": 0.36, "optB88-vdW": 0.4, "HSE06-D3(BJ)": 0.41, "ωB97M-V": 0.37, "spread": "0.10 eV (32%)"}, "top_eV": {"r²SCAN+rVV10": -1.14, "rev-vdW-DF2": -1.0, "optB88-vdW": -1.27, "HSE06-D3(BJ)": -1.17, "ωB97M-V": -1.08, "spread": "0.27 eV (24%)"}, "reaction_energy_with_the_by_product_in_the_gas_eV": {"r²SCAN+rVV10": -1.13, "rev-vdW-DF2": -1.07, "optB88-vdW": -1.27, "HSE06-D3(BJ)": -1.31, "ωB97M-V": -1.18, "spread": "0.24 eV (21%)"}, "desorption_barrier_of_the_by_product_eV": {"r²SCAN+rVV10": 0.64, "rev-vdW-DF2": 0.51, "optB88-vdW": 0.62, "HSE06-D3(BJ)": 0.51, "ωB97M-V": 0.64, "spread": "0.13 eV (20%)"}, "vibrations": "calculated", "log10_prefactor_per_second_at_250_C": 12.6}, "log10_rate_of_the_fastest_reaction_per_site_per_second": {"r²SCAN+rVV10": [4.1, 4.1, 3.5], "rev-vdW-DF2": [4.1, 3.8, 2.5], "optB88-vdW": [4.1, 4.1, 4.0], "HSE06-D3(BJ)": [4.1, 4.1, 3.7], "ωB97M-V": [4.1, 4.0, 3.1], "spread": [0.0, 0.3, 1.5]}, "other_reactions": [{"equation": "O–H* + HfCp(OMe)₃ → O–Hf(OMe)₃* + CpH", "r²SCAN+rVV10": {"reaction_energy_with_the_by_product_in_the_gas_eV": -0.88}}]}}, "inhibitor_on_the_clean_surfaces": {"Cu(111)": {"cell": "0.88 nm², 64 atoms before the gas, 4×4 k-points and 540 eV", "whole_molecule": {"held_by": "1 bond between its O and the face's Cu", "shortest_distances_Å": {"its O to the face's Cu": 2.08}, "bader_charge_of_the_bound_molecule_e": -0.03, "binding_energy_eV": {"r²SCAN+rVV10": -0.67, "rev-vdW-DF2": -0.47, "optB88-vdW": -0.52, "spread": "0.20 eV (30%)"}, "vibrations": "calculated", "desorption": {"log10_prefactor_per_second_at_250_C": 16.1, "log10_rate_constant_per_second": {"r²SCAN+rVV10": [9.0, 10.4, 11.3], "rev-vdW-DF2": [11.4, 12.3, 12.9], "optB88-vdW": [10.8, 11.8, 12.5], "spread": [2.4, 1.9, 1.6]}}}, "fastest_reaction_by_r²SCAN+rVV10_at_250_C": {"equation": "AcOH → OAc* + H*, by O–H scission", "doubts": ["Some of these results are doubtful; see the notes after them."], "sort": "scission of its O–H bond", "lengths_at_its_top_Å": {"O–H, parting": 1.51}, "bader_charge_of_the_gas's_atoms_at_its_end_e": -0.95, "barrier_eV": {"r²SCAN+rVV10": 0.68, "rev-vdW-DF2": 0.71, "optB88-vdW": 0.72, "spread": "0.04 eV (6%)"}, "top_eV": {"r²SCAN+rVV10": 0.01, "rev-vdW-DF2": 0.24, "optB88-vdW": 0.2, "spread": "0.23 eV"}, "reaction_energy_eV": {"r²SCAN+rVV10": -1.16, "rev-vdW-DF2": -0.72, "optB88-vdW": -0.79, "spread": "0.44 eV (38%)"}, "vibrations": "calculated", "log10_prefactor_per_second_at_250_C": 13.1, "notes_on_the_results": {"doubts": ["By r²SCAN+rVV10 at 250 °C its H could return within a second, so its rate holds only if that H is carried off."]}}, "log10_rate_of_the_fastest_reaction_per_site_per_second": {"r²SCAN+rVV10": [3.5, 3.2, 3.1], "rev-vdW-DF2": [0.8, 1.0, 1.2], "optB88-vdW": [1.3, 1.4, 1.6], "spread": [2.7, 2.2, 1.9]}, "other_reactions": [{"equation": "AcOH → C₂H₃O₂* + H*, by C–H scission", "r²SCAN+rVV10": {"reaction_energy_eV": -0.23}}]}, "SiO₂": {"cell": "1.45 nm², 101 atoms before the gas, 1×1 k-points and 540 eV", "whole_molecule": {"held_by": "2 hydrogen bonds between its O and the face's H and 1 hydrogen bond between its H and the face's O", "shortest_distances_Å": {"its O to the face's H": 1.74, "its H to the face's O": 1.82}, "bader_charge_of_the_bound_molecule_e": 0.03, "binding_energy_eV": {"r²SCAN+rVV10": -1.1, "rev-vdW-DF2": -1.05, "optB88-vdW": -1.18, "HSE06-D3(BJ)": -1.12, "ωB97M-V": -1.06, "spread": "0.13 eV (12%)"}, "vibrations": "calculated", "desorption": {"log10_prefactor_per_second_at_250_C": 17.8, "log10_rate_constant_per_second": {"r²SCAN+rVV10": [5.9, 8.2, 9.7], "rev-vdW-DF2": [6.5, 8.7, 10.1], "optB88-vdW": [4.9, 7.4, 9.0], "HSE06-D3(BJ)": [5.7, 8.0, 9.6], "ωB97M-V": [6.4, 8.6, 10.0], "spread": [1.6, 1.3, 1.1]}}}, "fastest_reaction_by_r²SCAN+rVV10_at_250_C": {"equation": "OH* + AcOH → OAc* + H₂O", "sort": "condensation of its O–H with the face's O–H group", "lengths_at_its_top_Å": {"O–H, parting": 1.17, "Si–O, parting": 1.78, "H–O, forming": 1.22, "Si–O, forming": 1.84}, "barrier_eV": {"r²SCAN+rVV10": 1.08, "rev-vdW-DF2": 1.09, "optB88-vdW": 1.15, "HSE06-D3(BJ)": 1.16, "ωB97M-V": 1.15, "spread": "0.08 eV (7%)"}, "top_eV": {"r²SCAN+rVV10": -0.02, "rev-vdW-DF2": 0.04, "optB88-vdW": -0.04, "HSE06-D3(BJ)": 0.04, "ωB97M-V": 0.09, "spread": "0.13 eV"}, "reaction_energy_with_the_by_product_in_the_gas_eV": {"r²SCAN+rVV10": 0.02, "rev-vdW-DF2": 0.08, "optB88-vdW": -0.01, "HSE06-D3(BJ)": 0.03, "ωB97M-V": -0.02, "spread": "0.10 eV"}, "the_same_with_the_product_settled_to_a_lower_form_which_the_rates_do_not_use_eV": {"r²SCAN+rVV10": -0.14, "rev-vdW-DF2": -0.14, "optB88-vdW": -0.2, "HSE06-D3(BJ)": -0.17, "ωB97M-V": -0.16, "spread": "0.06 eV (43%)"}, "desorption_barrier_of_the_by_product_eV": {"r²SCAN+rVV10": 0.55, "rev-vdW-DF2": 0.53, "optB88-vdW": 0.59, "HSE06-D3(BJ)": 0.54, "ωB97M-V": 0.48, "spread": "0.11 eV (20%)"}, "vibrations": "calculated", "log10_prefactor_per_second_at_250_C": 12.2}, "log10_rate_of_the_fastest_reaction_per_site_per_second": {"r²SCAN+rVV10": [-0.1, 0.0, 0.0], "rev-vdW-DF2": [-0.7, -0.6, -0.6], "optB88-vdW": [-0.5, 0.1, 0.1], "HSE06-D3(BJ)": [-0.9, -0.6, -0.6], "ωB97M-V": [-1.3, -1.1, -0.9], "spread": [1.2, 1.2, 1.0]}, "other_reactions": [{"equation": "AcOH → OAc* + H*, by O–H scission, opening one of the face's Si–O bonds", "doubts": ["Its top is the highest structure on the lowest way through all that DFT's search calculated, and may be no true saddle.", "Some of these results are doubtful; see the notes after them."], "r²SCAN+rVV10": {"reaction_energy_eV": -0.92}, "notes_on_the_results": {"doubts": ["At 250 °C its product mostly falls back.", "Its top has no imaginary vibration among the atoms that were moved, so it's very flat, or needs more of the face to move."]}}]}}, "inhibitor_layers": {"Cu(111)": {"form": "a layer of C₂H₃O₂ from AcOH, held by O–Cu bonds (AcOH → C₂H₃O₂* + ½ H₂)", "molecules_in_the_cell": 10, "molecules_per_nm2": 6.7, "height_Å": 4.5, "bonds_to_the_face": {"O–Cu": {"for_each_molecule": 2.2, "mean_Å": 2.01}}, "share_of_the_face_hidden_from_above": 0.97, "widest_opening_from_above_Å": 0.6, "widest_opening_with_one_missing_Å": 2.1, "energy_of_adding_the_first_eV": {"r²SCAN+rVV10": -0.81, "rev-vdW-DF2": -0.52, "optB88-vdW": -0.62, "spread": "0.29 eV (36%)"}, "loss_by_heat": {"equation": "C₂H₃O₂* → C₂H₃O* + O*", "doubts": ["An acid's layer on a metal may also decompose by C–H scission, which wasn't searched, and so may go far sooner than this.", "Some of these results are doubtful; see the notes after them."], "top_eV": {"r²SCAN+rVV10": 2.34, "rev-vdW-DF2": 2.34, "optB88-vdW": 2.38, "spread": "0.04 eV (2%)"}, "reaction_energy_eV": {"r²SCAN+rVV10": 2.23, "rev-vdW-DF2": 2.28, "optB88-vdW": 2.32, "spread": "0.09 eV (4%)"}, "vibrations": "calculated and estimated", "log10_rate_of_crossing_its_top_per_molecule_per_second": {"r²SCAN+rVV10": [-14.0, -8.8, -5.3], "rev-vdW-DF2": [-14.0, -8.8, -5.3], "optB88-vdW": [-14.5, -9.2, -5.6], "spread": [0.5, 0.4, 0.3]}, "notes_on_the_results": {"doubts": ["By r²SCAN+rVV10 at 250 °C its product mostly falls back, so its rate of crossing is an upper limit on its decomposing by this path.", "In C₂H₃O₂* → C₂H₃O* + O* nothing was followed to the gas. Its products lie where the path ended, which may be far above their lowest places. So the molecule may decompose nearly as fast as it crosses that top.", "At the top of C₂H₃O₂* → CH₃* + CO₂ one of the face's Cu atoms is pulled 3.0 Å out of it. The top's energy includes that, so it isn't the reaction's on a flat face."]}}, "loss_by_H₂O": {"equation": "C₂H₃O₂* + H₂O → AcOH + OH*", "doubts": ["Some of these results are doubtful; see the notes after them."], "top_eV": {"r²SCAN+rVV10": -0.05, "rev-vdW-DF2": 0.15, "optB88-vdW": 0.13, "spread": "0.20 eV"}, "reaction_energy_with_the_by_product_in_the_gas_eV": {"r²SCAN+rVV10": 0.68, "rev-vdW-DF2": 0.58, "optB88-vdW": 0.72, "spread": "0.14 eV (21%)"}, "vibrations": "calculated", "log10_rate_per_molecule_per_second": {"r²SCAN+rVV10": [-0.4, 0.9, 1.3], "rev-vdW-DF2": [-1.0, -0.6, -0.3], "optB88-vdW": [-1.1, -0.4, -0.1], "spread": [0.7, 1.5, 1.6]}, "notes_on_the_results": {"doubts": ["This is of H₂O's binding. The face has rearranged under the bound molecule, in that 2 of its Cu–O bonds parted. The binding includes that, and no barrier to it was searched for."]}}}, "SiO₂": {"form": "a layer of C₂H₃O₂ from AcOH, held by O–Si bonds, in place of some of the face's OH (AcOH + OH* → C₂H₃O₂* + H₂O)", "molecules_in_the_cell": 5, "molecules_per_nm2": 3.4, "height_Å": 2.2, "bonds_to_the_face": {"O–Si": {"for_each_molecule": 1.0, "mean_Å": 1.65}}, "hydrogen_bonds": {"the face's O–H to its O": {"for_each_molecule": 0.2, "mean_Å": 1.73}}, "share_of_the_face_hidden_from_above": 0.6, "widest_opening_from_above_Å": 4.5, "widest_opening_with_one_missing_Å": 7.0, "face's_protons_left_in_the_cell": {"O–H": 1}, "energy_of_adding_the_first_eV": {"r²SCAN+rVV10": -0.14, "rev-vdW-DF2": -0.14, "optB88-vdW": -0.2, "HSE06-D3(BJ)": -0.17, "ωB97M-V": -0.16, "spread": "0.06 eV (43%)"}, "loss_by_heat": {"equation": "C₂H₃O₂* + H* → AcOH", "doubts": ["Some of these results are doubtful; see the notes after them."], "top_eV": {"r²SCAN+rVV10": 1.04, "rev-vdW-DF2": 0.92, "optB88-vdW": 0.96, "HSE06-D3(BJ)": 1.13, "ωB97M-V": 1.04, "spread": "0.21 eV (20%)"}, "reaction_energy_with_the_by_product_in_the_gas_eV": {"r²SCAN+rVV10": 1.58, "rev-vdW-DF2": 1.35, "optB88-vdW": 1.54, "HSE06-D3(BJ)": 1.57, "ωB97M-V": 1.6, "spread": "0.25 eV (16%)"}, "vibrations": "calculated", "log10_rate_per_molecule_per_second": {"r²SCAN+rVV10": [0.2, 3.3, 5.2], "rev-vdW-DF2": [2.6, 4.8, 6.3], "optB88-vdW": [0.8, 3.9, 5.8], "HSE06-D3(BJ)": [0.0, 2.8, 4.6], "ωB97M-V": [0.0, 3.3, 5.2], "spread": [2.6, 2.0, 1.7]}, "notes_on_the_results": {"doubts": ["The step C₂H₃O₂* + H* → AcOH uses up a cell's 1 remaining acidic H, so by itself it can take at most 1 of its 5 molecules, and only thins the layer.", "The layer is crowded, in that its weakest molecule gains 0.3 eV less than a lone one in r²SCAN+rVV10. Any one molecule's loss can relieve that, so a fast loss may only thin the layer."]}}, "loss_by_H₂O": {"equation": "C₂H₃O₂* + H₂O → AcOH + OH*", "doubts": ["Some of these results are doubtful; see the notes after them."], "top_eV": {"r²SCAN+rVV10": -0.09, "rev-vdW-DF2": -0.03, "optB88-vdW": -0.02, "HSE06-D3(BJ)": 0.04, "ωB97M-V": 0.1, "spread": "0.19 eV"}, "reaction_energy_with_the_by_product_in_the_gas_eV": {"r²SCAN+rVV10": 0.1, "rev-vdW-DF2": 0.1, "optB88-vdW": 0.23, "HSE06-D3(BJ)": 0.15, "ωB97M-V": 0.18, "spread": "0.13 eV (130%)"}, "vibrations": "calculated", "log10_rate_per_molecule_per_second": {"r²SCAN+rVV10": [2.2, 2.0, 1.9], "rev-vdW-DF2": [1.5, 1.4, 1.3], "optB88-vdW": [1.3, 1.3, 1.2], "HSE06-D3(BJ)": [0.7, 0.7, 0.8], "ωB97M-V": [-0.1, 0.1, 0.3], "spread": [2.3, 1.9, 1.6]}, "notes_on_the_results": {"doubts": ["One of its bonds parts where no saddle was located, so its saddle is that of another stage.", "The layer is crowded, in that its weakest molecule gains 0.3 eV less than a lone one in r²SCAN+rVV10. Any one molecule's loss can relieve that, so a fast loss may only thin the layer."]}}}}, "precursor_on_a_full_layer": {"Cu(111)": {"cell": "1.48 nm², with 178 atoms in the slab and its layer, 2×2 k-points and a cutoff of 540 eV", "not_searched": ["The clean face's reaction HfCp(OMe)₃ → C₈H₁₃HfO₃* + H*, by C–H scission wasn't searched here.", "The products of scission of its Hf–C₅H₅ bond didn't keep their bonds as DFT relaxed them."], "whole_molecule": {"held_by": "no bond or hydrogen bond, going by distances", "shortest_distances_Å": {"its C to an inhibitor's H": 2.59}, "height_of_its_Hf_above_the_undisturbed_layer's_highest_heavy_atom_Å": 3.6, "bader_charge_of_the_bound_molecule_e": 0.0, "binding_energy_eV": {"r²SCAN+rVV10": -0.5, "rev-vdW-DF2": -0.38, "optB88-vdW": -0.62, "spread": "0.24 eV (48%)"}, "vibrations": "estimated", "desorption": {"log10_rate_constant_per_second": {"r²SCAN+rVV10": ["at once", "at once", "at once"], "rev-vdW-DF2": ["at once", "at once", "at once"], "optB88-vdW": [12.3, "at once", "at once"]}}}, "fastest_reaction_by_r²SCAN+rVV10_at_250_C": {"equation": "HfCp(OMe)₃ → Hf(C₅H₅)(OMe)₂* + OMe*", "doubts": ["Some of these results are doubtful; see the notes after them."], "sort": "scission of its Hf–OMe bond", "lengths_at_its_top_Å": {"Hf–O, parting": 3.09}, "barrier_eV": {"r²SCAN+rVV10": 1.9, "rev-vdW-DF2": 2.28, "optB88-vdW": 2.14, "spread": "0.38 eV (20%)"}, "reaction_energy_eV": {"r²SCAN+rVV10": -0.11, "rev-vdW-DF2": 0.33, "optB88-vdW": -0.02, "spread": "0.44 eV (400%)"}, "vibrations": "estimated", "log10_prefactor_per_second_at_250_C": 7.6, "notes_on_the_results": {"doubts": ["Its saddle wasn't followed down to the reactants and the products.", "The search moved inhibitors by up to 3.2 Å across the face, and the energies include that. No barrier to those moves was calculated, so the layer may block more than this shows."]}}, "log10_rate_of_the_fastest_reaction_per_site_per_second": {"r²SCAN+rVV10": [-24.1, -20.8, -18.8], "optB88-vdW": [-25.6, -22.1, -19.7]}}, "SiO₂": {"note": "These take the layer as given, though r²SCAN+rVV10 doesn't show it to stay at 150 or 250 or 350 °C.", "cell": "1.45 nm², with 126 atoms in the slab and its layer, 1×1 k-points and a cutoff of 540 eV", "not_searched": ["The clean face's reaction O–H* + HfCp(OMe)₃ → O–Hf(OMe)₃* + CpH wasn't searched here."], "whole_molecule": {"held_by": "bonding of its Hf to an inhibitor's O", "shortest_distances_Å": {"its Hf to an inhibitor's O": 2.47}, "height_of_its_Hf_above_the_undisturbed_layer's_highest_heavy_atom_Å": 0.1, "bader_charge_of_the_bound_molecule_e": 0.02, "binding_energy_eV": {"r²SCAN+rVV10": -0.86, "rev-vdW-DF2": -0.65, "optB88-vdW": -1.03, "HSE06-D3(BJ)": -0.75, "ωB97M-V": -0.93, "spread": "0.38 eV (44%)"}, "vibrations": "estimated", "desorption": {"log10_rate_constant_per_second": {"r²SCAN+rVV10": [12.6, "at once", "at once"], "rev-vdW-DF2": ["at once", "at once", "at once"], "optB88-vdW": [10.7, 12.8, "at once"], "HSE06-D3(BJ)": ["at once", "at once", "at once"], "ωB97M-V": [11.8, "at once", "at once"]}}}, "fastest_reaction_by_r²SCAN+rVV10_at_250_C": {"equation": "O–H* + HfCp(OMe)₃ → O–Hf(C₅H₅)(OMe)₂* + MeOH", "sort": "exchange of its OMe with the face's O–H", "lengths_at_its_top_Å": {"O–H, parting": 1.35, "H–O, forming": 1.09, "Hf–O, forming": 2.86}, "barrier_eV": {"r²SCAN+rVV10": 0.45, "rev-vdW-DF2": 0.52, "optB88-vdW": 0.52, "HSE06-D3(BJ)": 0.59, "ωB97M-V": 0.48, "spread": "0.14 eV (31%)"}, "reaction_energy_with_the_by_product_in_the_gas_eV": {"r²SCAN+rVV10": -0.27, "rev-vdW-DF2": -0.05, "optB88-vdW": -0.37, "HSE06-D3(BJ)": -0.19, "ωB97M-V": -0.4, "spread": "0.35 eV (130%)"}, "desorption_barrier_of_the_by_product_eV": {"r²SCAN+rVV10": 0.36, "rev-vdW-DF2": 0.21, "optB88-vdW": 0.3, "HSE06-D3(BJ)": 0.16, "ωB97M-V": 0.37, "spread": "0.21 eV (58%)"}, "vibrations": "calculated and estimated", "log10_prefactor_per_second_at_250_C": 11.5}, "log10_rate_of_the_fastest_reaction_per_site_per_second": {"r²SCAN+rVV10": [-1.7, -2.5, -3.1], "rev-vdW-DF2": [-5.1, -5.3, -5.4], "optB88-vdW": [-0.6, -1.7, -2.4], "HSE06-D3(BJ)": [-4.7, -5.0, -5.2], "ωB97M-V": [-1.3, -2.3, -2.9], "spread": [4.5, 3.6, 3.0]}, "other_reactions": [{"equation": "[C₂H₃O₂]* + HfCp(OMe)₃ → OMe* + [C₂H₃O₂]Hf(C₅H₅)(OMe)₂, where the inhibitor's group is in square brackets", "r²SCAN+rVV10": {"reaction_energy_with_the_by_product_in_the_gas_eV": -0.41}}]}}, "precursor_on_a_layer_with_one_molecule_missing": {"Cu(111)": {"cell": "1.48 nm², with 171 atoms in the slab and its layer, 2×2 k-points and a cutoff of 540 eV", "not_searched": ["The clean face's reaction HfCp(OMe)₃ → C₈H₁₃HfO₃* + H*, by C–H scission wasn't searched here.", "The products of scission of its Hf–C₅H₅ bond didn't keep their bonds as DFT relaxed them."], "whole_molecule": {"held_by": "no bond or hydrogen bond, going by distances", "shortest_distances_Å": {"its Hf to an inhibitor's H": 3.04}, "height_of_its_Hf_above_the_undisturbed_layer's_highest_heavy_atom_Å": 2.4, "bader_charge_of_the_bound_molecule_e": 0.0, "binding_energy_eV": {"r²SCAN+rVV10": -0.82, "rev-vdW-DF2": -0.63, "optB88-vdW": -0.94, "spread": "0.31 eV (38%)"}, "vibrations": "estimated", "desorption": {"log10_prefactor_per_second_at_250_C": 18.3, "log10_rate_constant_per_second": {"r²SCAN+rVV10": [9.9, 11.5, 12.6], "rev-vdW-DF2": [12.2, "at once", "at once"], "optB88-vdW": [8.5, 10.4, 11.6], "spread": [3.7, null, null]}}}, "fastest_reaction_by_r²SCAN+rVV10_at_250_C": {"equation": "HfCp(OMe)₃ → Hf(C₅H₅)(OMe)₂* + OMe*", "doubts": ["Some of these results are doubtful; see the notes after them."], "sort": "scission of its Hf–OMe bond", "lengths_at_its_top_Å": {"Hf–O, parting": 2.94}, "barrier_eV": {"r²SCAN+rVV10": 0.88, "rev-vdW-DF2": 1.19, "optB88-vdW": 1.07, "spread": "0.31 eV (35%)"}, "top_eV": {"r²SCAN+rVV10": 0.06, "rev-vdW-DF2": 0.56, "optB88-vdW": 0.13, "spread": "0.50 eV"}, "vibrations": "estimated", "log10_prefactor_per_second_at_250_C": 7.6, "notes_on_the_results": {"doubts": ["By r²SCAN+rVV10 at 250 °C its product mostly falls back, so its rate rests on the assumed further step, and would be higher if that is quicker, as when its parts move apart on the metal or one of them desorbs.", "The search moved inhibitors by up to 5.0 Å across the face, and the energies include that. No barrier to those moves was calculated, so the layer may block more than this shows."]}}, "log10_rate_of_the_fastest_reaction_per_site_per_second": {"r²SCAN+rVV10": [-8.8, -10.6, -11.9], "rev-vdW-DF2": [-14.3, -14.3, -15.0], "optB88-vdW": [-9.4, -10.9, -12.2], "spread": [5.5, 3.7, 3.1]}, "other_reactions": [{"equation": "[C₂H₃O₂]* + HfCp(OMe)₃ → OMe* + [C₂H₃O₂]Hf(C₅H₅)(OMe)₂*, where the inhibitor's group is in square brackets", "notes_on_the_results": {"doubts": ["At 250 °C its product mostly falls back."]}}]}, "SiO₂": {"note": "These take the layer as given, though r²SCAN+rVV10 doesn't show it to stay at 150 or 250 or 350 °C.", "cell": "1.45 nm², with 121 atoms in the slab and its layer, 1×1 k-points and a cutoff of 540 eV", "not_searched": ["The clean face's reaction O–H* + HfCp(OMe)₃ → O–Hf(OMe)₃* + CpH wasn't searched here."], "whole_molecule": {"held_by": "bonding of its O to the face's Si, bonding of its Hf to the face's O and bonding of its Hf to an inhibitor's O", "shortest_distances_Å": {"its Hf to an inhibitor's O": 2.38, "its Hf to the face's O": 2.37, "its O to the face's Si": 1.8}, "height_of_its_Hf_above_the_undisturbed_layer's_highest_heavy_atom_Å": -0.7, "bader_charge_of_the_bound_molecule_e": 0.0, "binding_energy_eV": {"r²SCAN+rVV10": -1.16, "rev-vdW-DF2": -0.9, "optB88-vdW": -1.28, "HSE06-D3(BJ)": -1.04, "ωB97M-V": -1.29, "spread": "0.39 eV (34%)"}, "vibrations": "estimated", "desorption": {"log10_prefactor_per_second_at_250_C": 22.9, "log10_rate_constant_per_second": {"r²SCAN+rVV10": [10.6, 12.9, "at once"], "rev-vdW-DF2": ["at once", "at once", "at once"], "optB88-vdW": [9.2, 11.8, "at once"], "HSE06-D3(BJ)": [12.0, "at once", "at once"], "ωB97M-V": [9.0, 11.7, "at once"]}}}, "fastest_reaction_by_r²SCAN+rVV10_at_250_C": {"equation": "O–H* + HfCp(OMe)₃ → O–Hf(C₅H₅)(OMe)₂* + MeOH", "sort": "exchange of its OMe with the face's O–H", "lengths_at_its_top_Å": {"O–H, parting": 1.09, "H–O, forming": 1.36, "Hf–O, forming": 2.38}, "barrier_eV": {"r²SCAN+rVV10": 0.54, "rev-vdW-DF2": 0.42, "optB88-vdW": 0.42, "HSE06-D3(BJ)": 0.41, "ωB97M-V": 0.65, "spread": "0.24 eV (44%)"}, "top_eV": {"r²SCAN+rVV10": -0.62, "rev-vdW-DF2": -0.47, "optB88-vdW": -0.86, "HSE06-D3(BJ)": -0.63, "ωB97M-V": -0.64, "spread": "0.39 eV (63%)"}, "reaction_energy_with_the_by_product_in_the_gas_eV": {"r²SCAN+rVV10": -0.68, "rev-vdW-DF2": -0.61, "optB88-vdW": -0.89, "HSE06-D3(BJ)": -0.85, "ωB97M-V": -0.79, "spread": "0.28 eV (41%)"}, "desorption_barrier_of_the_by_product_eV": {"r²SCAN+rVV10": 0.58, "rev-vdW-DF2": 0.45, "optB88-vdW": 0.6, "HSE06-D3(BJ)": 0.41, "ωB97M-V": 0.6, "spread": "0.19 eV (33%)"}, "vibrations": "calculated and estimated", "log10_prefactor_per_second_at_250_C": 14.2}, "log10_rate_of_the_fastest_reaction_per_site_per_second": {"r²SCAN+rVV10": [2.3, 0.9, 0.0], "rev-vdW-DF2": [0.6, -0.5, -1.2], "optB88-vdW": [4.1, 3.2, 2.0], "HSE06-D3(BJ)": [2.4, 1.0, 0.1], "ωB97M-V": [2.5, 1.1, 0.2], "spread": [3.5, 3.7, 3.2]}, "other_reactions": [{"equation": "[C₂H₃O₂]* + HfCp(OMe)₃ → OMe* + [C₂H₃O₂]Hf(C₅H₅)(OMe)₂, where the inhibitor's group is in square brackets", "r²SCAN+rVV10": {"reaction_energy_with_the_by_product_in_the_gas_eV": -0.39}}]}}, "comparison": {"about": "These are calculated steps on ideal slabs, and no forecast of whether or where a film grows, even where the methods agree. A rule that we built on such steps called 22 of 50 published cases of selective deposition rightly (44%), where always saying “no selectivity” gets 25. What follows comes from the same states as the rates above. The precursor's uptake is how often an empty site gains it for at least a second. Where the bound molecule stays that long, every collision is assumed to count, less any that a calculated saddle before that state turns back. Otherwise it's the collisions times the chance of its likeliest reaction that leaves its central atom there. It has a range where a product can fall back or carry that atom off, or where the whole molecule, if it ignored its neighbours, would fill most sites but leaves within a second, as the further step that uses that state up takes a second or no time. Where r²SCAN+rVV10 has a by-product leave within that second, its calculated exit is the further step, and gives no range. By our own criterion the inhibitor stays where a lone molecule takes the layer's form within 100 s at 100 Pa, and then can't return to the gas within a second. A form that loses an H to a metal, or an acidic one to a bare metallic nitride's N or a metal's adsorbed O (whose hop to the metal is assumed), stays instead unless it's over 0.2 eV uphill in free energy, with that H adsorbed or gone as H₂ at 0.1 Pa, and always where we lack the H's energy. The layer is then taken to be complete, unless heat removes one of its molecules, or takes one over the top of a scission on a metal (other than a β hydrogen's), within a second, which may only thin it, and the precursor then has no rate. Nor has it where a form that wouldn't last crosses such a top, or loses one of two fragments other than H, sooner than it returns to the gas. Otherwise, where no form stays the surface is taken to be clean, though a few molecules may still break there, and where only another form does, whose layer wasn't calculated, the precursor has no rate. A layer is full by our own cut-off on what a further molecule gains, and a missing molecule's site is as it was before the inhibitor came. Further bonds, cross-links and reactions of a molecule's leftover ligands are left out, and only a few sorts of loss were searched. A form that has given off a by-product is assumed not to return, though on a hydroxylated oxide it might, by taking a neighbouring OH's proton.", "the_inhibitor's_fate": {"Cu(111)": {"note": "These leave out a possible way of decomposing, which wasn't searched.", "r²SCAN+rVV10": ["stays", "stays", "stays"], "rev-vdW-DF2": ["stays", "stays", "stays but may not fill its layer"], "optB88-vdW": ["stays", "stays", "stays"]}, "SiO₂": {"r²SCAN+rVV10": ["is thinned by heat", "is thinned by heat", "is thinned by heat"], "rev-vdW-DF2": ["is thinned by heat", "is thinned by heat", "is thinned by heat"], "optB88-vdW": ["is thinned by heat", "is thinned by heat", "is thinned by heat"], "HSE06-D3(BJ)": ["stays", "is thinned by heat", "is thinned by heat"], "ωB97M-V": ["is thinned by heat", "is thinned by heat", "is thinned by heat"]}}, "log10_of_the_precursor's_uptake_on_Cu(111)_over_that_on_SiO₂": {"without the inhibitor": {"r²SCAN+rVV10": [-1.2, "-2.5 to -1.3", "-3.9 to -1.8"], "rev-vdW-DF2": [-7.6, -7.4, "-7.0 to -5.5"], "optB88-vdW": ["-5.4 to -4.4", -6.0, "-7.3 to -5.4"], "spread": [6.4, 6.1, 3.7]}}, "at_250_C": {"the inhibitor": "By r²SCAN+rVV10, on Cu(111) the inhibitor stays, and on SiO₂ it is thinned by heat. On Cu(111) the layer's form lasts only if the H that it loses is carried off. On Cu(111) H₂O removes a better-held molecule of the layer in about 10^-1 s (C₂H₃O₂* + H₂O → AcOH + OH*, +0.7 eV). What that leaves can differ from the calculated gap. On Cu(111) the layer may decompose far sooner than calculated, by a scission that wasn't searched. On SiO₂ heat removes a better-held molecule of the layer in about 10^-3 s (C₂H₃O₂* + H* → AcOH, +1.6 eV), but that uses up the acidic H, and so only thins it. What that leaves can differ from the calculated gap. On SiO₂ H₂O removes a better-held molecule of the layer in very roughly 10^-2 s (C₂H₃O₂* + H₂O → AcOH + OH*, +0.1 eV). What that leaves can differ from the calculated gap.", "without the inhibitor": "By r²SCAN+rVV10, on Cu(111) the precursor is taken up by reacting (HfCp(OMe)₃ → Hf(OMe)₃* + C₅H₅*), at about 10^2 s⁻¹, or at about 10^3 s⁻¹ if the product of another path (HfCp(OMe)₃ → Hf(C₅H₅)(OMe)₂* + OMe*), which can fall back, is used up at once. On SiO₂ the precursor is taken up by reacting (O–H* + HfCp(OMe)₃ → O–Hf(C₅H₅)(OMe)₂* + MeOH), at about 10^4 s⁻¹. Its calculated uptake is at least tenfold faster on SiO₂ by all 3 methods. It's over 1 s⁻¹ on both by r²SCAN+rVV10."}}}